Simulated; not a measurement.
{"formula": "Li2TlCrF8", "space_group": "Cmmm", "property": "refractive index and optical absorption", "method": {"name": "r²SCAN+U by independent particles, moved to HSE06's gap, without excitons, local fields, phonons or spin–orbit coupling", "program": "dft", "known_error": "We have no test on magnets, and in our tests on 54 other crystals with direct gaps over 1.2 eV, it missed the refractive index measured below the gap by 3% on average."}, "notes": ["In a magnet one shift for all transitions is crude, and those within an ion's own shell, which colour many such crystals, are missing. If p, d or f levels of Tl form a band edge, spin–orbit coupling mixes them, which can brighten a weak or forbidden transition, though not one that parity forbids, and can shrink the spread between polarisations.", "The onsets share the error of HSE06's gap. In our tests on 44 magnetic insulators of 3d metals, HSE06 missed the measured gap, mostly an edge of absorption, by 0.7 eV on average, and was usually too wide.", "The remaining notes are on the crystal's structure and ground state.", "In our tests on five chlorides and bromides, the gap in r²SCAN with a U was up to 1.5 eV too narrow. We have tested no fluoride, whose gap may be several eV too narrow.", "r²SCAN+U can choose the wrong magnetic order, or give one to a crystal that really has none."], "caution": "The crystal's structure or ground state is in some doubt; see the notes after the results.", "values": {"refractive_index_at_long_wavelengths": 1.57, "electronic_permittivity": 2.47, "refractive_index_at_589_nm": 1.59, "refractive_index_at_589_nm_by_polarisation": {"along a": 1.64, "along b": 1.52, "along c": 1.61}, "birefringence_at_long_wavelengths": 0.11, "birefringence_at_589_nm": 0.119, "abbe_number": 42, "onset_of_direct_absorption_at_1_per_μm_eV": 4.37, "onset_above_band_gap_eV": 0.92, "onset_of_direct_absorption_at_10_per_μm_eV": 6.26, "direct_absorption_at_589_nm_per_μm": 0, "efficiency_of_an_ideal_solar_cell_0.5_μm_thick_by_direct_absorption_percent": 0.0}, "structure": {"cell": {"a": 6.549, "b": 6.542, "c": 6.555}, "sites": [["Li", "4k", 0, 0, 0.2809], ["Tl", "2b", 0.5, 0, 0], ["Cr", "2c", 0.5, 0, 0.5], ["F", "4g", 0.1858, 0, 0], ["F", "4h", 0.2111, 0, 0.5], ["F", "8n", 0, 0.3018, 0.2814]], "relaxed_in": "r²SCAN+U (U = 1 eV on Cr)", "starting_structure": "a calculated one from the Alexandria database"}, "ground_state": {"method": "r²SCAN+U", "program": "dft", "energy_above_hull_meV_per_atom": 31, "magnetic_order": "ferromagnetic", "kind_of_order_is_decided_in_this_method": false}, "notes_on_the_results": {"notes": ["Every transition is moved up by 1.50 eV, which makes the least direct gap 3.66 eV, as in HSE06. The band gap in HSE06 is 3.45 eV, and without a phonon or the flip of a spin nothing is absorbed between the two.", "The transition across r²SCAN+U's least direct gap, at Γ, is forbidden or nearly so: its Kane energy 2|p|²/m is under 0.01 eV. The first transition at that point whose mean Kane energy is 1 eV or more lies 2.36 eV higher.", "Direct absorption that is under 1 per μm, but can still matter in a thick piece, begins at the least direct gap of 3.66 eV.", "Some polarisation reaches 1 per μm at 4.33 eV, and at 4.47 eV all of them do, a spread of 0.14 eV. By axis, it is first reached at 4.47 eV along a, 4.45 eV along b and 4.33 eV along c.", "Up to 11 eV, the mean ε₂, smoothed by 0.1 eV, has peaks of 0.41 at 5.1 eV, 1.2 at 6.8 eV, 2.5 at 8.7 eV and 2.4 at 9.7 eV.", "The remaining notes are on the crystal's structure and ground state.", "The magnetic order is undecided, since the lowest states are too close to rank with confidence.", "The gap depends on the order: in r²SCAN+U and on the same k-points, another state, with opposed spins and no net moment, has a gap that is 0.13 eV wider."]}, "run_times": {"this_property": ["HSE06 single point (12 atoms, 64 k-points, spin-polarised): 10 s on 16 vCPUs (AMD EPYC).", "r²SCAN+U single point with independent-particle optics (12 atoms, 256 k-points, 84 bands, k·p interpolation between the k-points, spin-polarised): 2.8 min on 4 vCPUs (Intel Xeon).", "r²SCAN+U single point with independent-particle optics (12 atoms, 256 k-points, 1 k-point for the optics, 22 empty bands, spin-polarised): 82 s on 4 vCPUs (Intel Xeon).", "Together these used 19 vCPU-minutes."]}}